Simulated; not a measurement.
{"formula": "BaGeF6", "space_group": "R-3m", "property": "point defect", "of": {"defect": "K on Ba's site"}, "method": {"name": "r²SCAN supercell at one k-point, searched from several starting structures in PBEsol, corrected for its size, and set against HSE06's band edges", "program": "VASP 6.6.1, with our DFT code for the band edges and the permittivity, and pydefect 0.10.1 for the correction", "known_error": "Twenty-four acceptors' levels were 0.26 eV from measured ones on average, and mostly too deep, and localised holes were up to 0.8 eV too deep; formation energies were 0.5 eV off for Schottky and Frenkel pairs, nearly all in halides, and a like calculation of neutral oxygen vacancies was 0.8 eV off."}, "notes": ["Charges from +1 to −1 were calculated, in a supercell of 64 atoms whose images lie 9.7 Å apart. There, at one mean-value k-point, away from Γ, VASP relaxed eight defect structures with PBEsol, and then, with r²SCAN, the best at each charge that the defect held. A relaxation stops, often at its first step in the second functional, once it is predicted to gain under 4 meV more in the first or 8 meV in the second, and that gain is counted. One that runs out of steps may have up to 50 meV left. The size correction (after Kumagai and Oba) uses a static permittivity of 7.4 to 7.7 by axis.", "The remaining notes are on the crystal's structure and ground state.", "The gap of a halide in r²SCAN is typically 25 to 35% too narrow, by our tests."], "caution": "Some of these results are doubtful; see the notes after them.", "values": {"host_band_gap_eV": 8.56, "stable_charges": [0, -1], "further_charges_may_be_stable": true, "transition_levels": [{"charges": "0/-1", "above_valence_band_eV": 2.03, "below_conduction_band_eV": 6.54, "kind": "hole localised at the defect"}], "formation_energy_with_fermi_level_at_valence_band_top_eV": {"0": 0.97, "-1": 3.0}, "formation_energy_with_fermi_level_in_mid_gap_eV": -1.28, "growth_for_these_energies": {"favours_the_defect": "most", "chemical_potentials_from_elements_at_0_K_eV": {"K": -6.3, "Ba": -12.13}, "in_equilibrium_with": ["F₂ gas at 1000 K and 1 bar", "solid KGeF₅ (structure by analogy)"]}, "unpaired_electrons": {"0": 1, "-1": 0}, "capture_of_a_carrier": {"charge_before": 0, "captures": "electron", "zero_phonon_line_eV": 6.53, "relaxation_energy_eV": 2.33, "mean_phonon_energy_meV": 39, "huang_rhys_factor": 59.7, "classical_barrier_to_nonradiative_capture_eV": 1.9, "emission_peak_if_radiative_eV": 4.21, "emission_width_at_300_K_eV": 0.89}}, "structure": {"cell": {"a": 7.341, "c": 7.107}, "sites": [["Ba", "3a", 0, 0, 0], ["Ge", "3b", 0, 0, 0.5], ["F", "18h", 0.1137, 0.8863, 0.6515]], "relaxed_in": "r²SCAN", "starting_structure": "a measured one from the Crystallography Open Database"}, "ground_state": {"method": "r²SCAN", "program": "our DFT code", "energy_above_hull_meV_per_atom": 0, "magnetic_order": "none"}, "notes_on_the_results": {"notes": ["Aligned by the mean electrostatic potential, HSE06's valence-band top lies 1.14 eV below r²SCAN's, and its conduction-band bottom 0.42 eV above r²SCAN's, whose gap is 7.00 eV with the supercell's settings. Unless it is said below, a deep level stays put while those edges move, so its depth changes by that edge's shift.", "At the level (0/−1) the hole is localised on a single F (one with 1 Ba, 1 Ge and 1 K neighbours). Its energy is taken from the orbital that it empties, in the distorted cell with that orbital filled, since r²SCAN would spread it out, and moves with the valence-band top from r²SCAN to HSE06. It isn't known whether the defect can turn positive, since no starting structure put a second hole into the first one's distortion.", "At a charge of −1, it has 12 F at 2.82 to 2.96 Å, where Ba had 12 F at 2.79 to 2.87 Å. At a charge of 0 the defect has the localised hole. 91% of its orbital is on one F. The F's bond to Ge, of 1.80 Å, lengthens by 0.38 Å, its bond to Ba, of 2.76 Å, lengthens by 0.13 Å, and its bond to K, of 2.94 Å, lengthens by 0.04 Å.", "At a charge of 0 the defect can capture an electron from the conduction-band bottom, which frees 6.53 eV. The atoms then move, by 4.4 amu^½ Å in mass-weighted distance, and give 2.33 eV to phonons, so the emission peaks at 4.21 eV. Of that relaxation, 0.65 eV is the correction for the cell's size, mostly for the ions' polarisation beyond it. The motion and its forces are only those within the cell. By the forces that set off that motion, the phonons' mean energy is 39 meV, and so the Huang–Rhys factor is 60. That makes the band 0.71 eV wide at half its height in the cold, and 0.89 eV at 300 K. The two states' parabolas cross 1.9 eV up, which is the classical barrier to capture without light. Any error in HSE06's gap passes into these energies. Stiff modes rule the phonons' mean energy, so the Huang–Rhys factor is a lower bound. The electron is taken from its band's edge, though by this method it first traps itself in this crystal, by 1.64 eV, which would lower the zero-phonon line by as much. In our tests in GaN, this method's emission peaks were 0.15 to 0.9 eV too low.", "By this method a hole also traps itself in the perfect crystal, by 1.33 eV, so no more than the rest of its depth binds it to the defect.", "F₂ is taken as no richer than at 1000 K and 1 bar, and all else is at 0 K. With the Fermi level less than 5.57 eV below the conduction-band bottom its energy is below zero, so it would form until it had pushed the Fermi level back.", "Only the nearest neighbours are listed, so longer bonds may be left out. HSE06 often makes so wide a gap too narrow, by a few tenths of an eV or, in the widest, by over 2 eV, so levels may lie further from one edge or both than is given, and one just inside the true gap may be missed. The edges' error also passes into the formation energies of charged states, and of those with a shallow or localised carrier."]}, "run_times": {"this_property": ["Our DFT code, r²SCAN single point (8 atoms, 100 k-points): 8 s on 4 vCPUs (AMD EPYC).", "Our DFT code, HSE06 single point (8 atoms, 54 k-points): 12 s on 16 vCPUs (AMD EPYC).", "Our DFT code, r²SCAN single point with band energies (8 atoms, 160 k-points, bands at 4 k-points): 9 s on 4 vCPUs (AMD EPYC).", "Our DFT code, r²SCAN DFPT Γ-point phonons, permittivity and Born charges with their ground state (8 atoms, 100 k-points, further k-points of its own for the field's response): 12 s on 16 vCPUs (AMD EPYC).", "pydefect, finite-size charge corrections, 14 runs: 2 to 3 s each on 4 vCPUs (AMD EPYC), summing to 39 s.", "Its runs, timed or not, include those on the perfect crystal, and any on an element, but not those behind its hull of competing phases."]}}